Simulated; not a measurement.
{"formula": "RhPd5Pt6", "space_group": "Immm", "property": "magnetic ordering temperature, exchange couplings and magnons", "method": {"name": "r²SCAN linear response, with a classical Monte Carlo", "program": "The DFT code and UppASD 6.0.2"}, "notes": ["The spins are turned slightly, with all the electrons free to relax, and the energy is mapped on E = −Σ J e·e over pairs of unit vectors, so a positive J favours parallel spins.", "The Curie–Weiss temperature is much rougher than an ordering temperature, and can have the wrong sign where couplings compete.", "A coupling's neighbours are the number of such pairs that an atom of its first site has, on average.", "An element's sites are numbered as they come in the structure.", "The values leave out spin–orbit coupling.", "The remaining notes are on the crystal's structure and ground state.", "The magnetic orders were compared without spin–orbit coupling, which is strong on Rh, and can change which is lowest.", "r²SCAN can give a metal moments that are too large, or that the real one lacks, and can choose the wrong order."], "caution": "Some of these results are doubtful; see the notes after them.", "structure": {"cell": {"a": 3.896, "b": 7.903, "c": 11.721}, "sites": [["Rh", "2a", 0, 0, 0], ["Pd", "2d", 0.5, 0, 0.5], ["Pd", "4i", 0, 0, 0.3338], ["Pd", "4j", 0.5, 0, 0.1658], ["Pt", "4h", 0, 0.253, 0.5], ["Pt", "8l", 0, 0.2486, 0.1659]], "relaxed_in": "r²SCAN", "starting_structure": "a calculated one from the Alexandria database"}, "values": {"curie_temperature_K": 370, "mean_field_temperature_K": 502, "curie_weiss_temperature_K": 464, "model_keeps_the_order": true, "magnon_bandwidth_meV": 845, "spin_wave_stiffness_meV_Å2": 556, "exchange_stiffness_pJ_per_m": 6.6, "mean_spins_with_what_they_induce_μB": {"Rh": 1.21, "Pd1": 0.27, "Pd2": 0.38, "Pd3": 0.4, "Pt1": 0.37, "Pt2": 0.4}, "chief_couplings": [{"pair": "Rh–Pd3", "distance_Å": 2.75, "neighbours": 4, "J_meV": 14.4}, {"pair": "Pt1–Pt2", "distance_Å": 2.75, "neighbours": 4, "J_meV": 6.8}, {"pair": "Pd3–Pt1", "distance_Å": 2.75, "neighbours": 2, "J_meV": 8.2}, {"pair": "Pd1–Pd2", "distance_Å": 2.75, "neighbours": 4, "J_meV": 1.6}, {"pair": "Rh–Pt1", "distance_Å": 2.76, "neighbours": 4, "J_meV": 17.4}, {"pair": "Rh–Pt2", "distance_Å": 2.76, "neighbours": 4, "J_meV": 20.1}, {"pair": "Pd3–Pt2", "distance_Å": 2.77, "neighbours": 4, "J_meV": 10.0}, {"pair": "Pd1–Pt2", "distance_Å": 2.78, "neighbours": 4, "J_meV": 7.7}, {"pair": "Pd2–Pt2", "distance_Å": 2.78, "neighbours": 6, "J_meV": 9.9}, {"pair": "Pd2–Pt1", "distance_Å": 2.79, "neighbours": 2, "J_meV": 10.0}]}, "ground_state": {"method": "r²SCAN", "program": "dft", "energy_above_hull_meV_per_atom": 9, "magnetic_order": "ferromagnetic"}, "notes_on_the_results": {"notes": ["In this calculation it is a metal.", "All of one atom's couplings add up to: Rh +231, Pd1 +55.7, Pd2 +105, Pd3 +121, Pt1 +99.6, Pt2 +118 meV. The model fades them out between 12 and 24 Å, and each sum is of the faded ones, though the chief couplings are given whole.", "In the model this order is stable against every small turn, so no spiral, canting or other order lies lower.", "Pairs with the small moments of Pd1, Pd2, Pd3, Pt1 and Pt2 carry 99% of the couplings. Such moments change their size as they turn, which the model leaves out, so the temperatures are rough.", "The magnons are from linear spin-wave theory without anisotropy. The higher magnons would be broadened by the electrons' spin flips.", "The response is on a k-mesh of 675 points, with a smearing of 0.1 eV.", "A metal's distant couplings converge slowly. In our test on 142 metals of up to 16 atoms, by the force theorem, a k-mesh 1.5 times as fine, with the couplings faded out by 36 Å, changed the mean-field temperature by a median 1%. It changed those stiffnesses and magnon speeds that we would give as values by a median 3%, and one in ten by over 14%, and it reversed the order's stability against small turns in 9 of the metals.", "The remaining notes are on the crystal's structure and ground state.", "Spin–orbit coupling takes the ground state's largest spin moment from 1.22 to 0.84 μB."]}, "run_times": {"this_property": ["r²SCAN single point (12 atoms, 96 k-points, spin-polarised, light settings): 23 s on 4 vCPUs (Intel Xeon).", "r²SCAN single point with exchange couplings (12 atoms, 675 k-points, spin-polarised): 28 min on 16 vCPUs (Intel Xeon).", "UppASD, classical Heisenberg Monte Carlo temperature scan with the model's ground state and spin waves (12 spins and 23,220 couplings per cell, supercells of some thousands of spins): 17 min on 4 vCPUs (AMD EPYC).", "Together these used 8.6 vCPU-hours."]}}